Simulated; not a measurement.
{"subject": "Diffusion of La along the Σ5 (310)[001] symmetric tilt boundary of Ir (fcc)", "series": ["Solutes and the host's own atoms diffusing along the Σ5 (310)[001] symmetric tilt boundary of Ir (fcc), in which the moving element changes", "Diffusion of La along grain boundaries of Ir (fcc), in which the boundary changes", "Diffusion of La along the Σ5 (310)[001] symmetric tilt boundary of metals, in which the host changes"], "method": "Plane-wave PAW r²SCAN, at a cutoff of 570 eV, with no spin–orbit coupling, zero-point energy, tunnelling or entropy. The periodic cell has 176 sites and one defect, 9.8 Å from its images. Its size is fixed, as are the atoms at its second boundary, 13.8 Å away. The perfect crystal's cell has 108 sites, and meshes that are about as dense. A learned potential proposed the defect's forms and the hops between them, some of several atoms at once, within about 4.5 Å of the boundary. An optimiser of ours then relaxed on r²SCAN's forces the forms that might be lowest, and the forms and saddles of the lowest routes, aiming at 0.03 eV/Å, on 4 k-points and with a Gaussian smearing of 0.25 eV. Those runs had no spin. It passed by those of the host's hops that the potential, corrected by the case's DFT results, put about 0.3 eV or more under their route's top. Hops in which atoms pass from site to site in a ring round the cell were left out. Each relaxed hop was traced from end to end, in steps that move no atom by more than about 1 Å, so a short one may have no points but its ends and its top. No frequencies were calculated. Each energy is a single point on 23 k-points, with a search for lower electronic states, extrapolated from a smearing of 0.15 eV. There the program solves a few k-points and interpolates to the rest, and the search's trials take a coarser mesh. The other methods are such single points on r²SCAN's deciding structures, on 23 k-points, scaled to their own volume of Ir: PBEsol (330 eV, lengths × 0.9959) and RPBE (330 eV, lengths × 1.011). Lengths, charges and moments are r²SCAN's. A route is a chain of hops that carries La on without end, at least partly along the named direction, and its migration barrier is its highest point over that defect's lowest form. A guest and its vacancy or extra atom travel together, within about half the cell's width, so routes on which they part are left out. Each activation energy counts from the lowest state in its own cell, so where the boundary binds the mover it can have a higher one than the crystal and still carry more. An activation energy adds the cost of forming that defect from the lowest state of La in the same cell, with the host's atoms taken from or given to the perfect crystal.", "known_errors": "In random cases without a gap, a second search, twice as hard and on another potential, changed the easiest direction's value by 0.03 eV on average (2% of the mean value), and by over 0.1 eV in 4 of 32, and the other direction's by 0.02 eV on average (1% of the mean value), and by over 0.1 eV in 3 of 32. In tests, mostly of metals' grain boundaries, a new search in a cell of about twice the area changed the easiest direction's value by 0.15 eV on average (8% of the mean value), and by over 0.1 eV in 7 of 12, and the other direction's by 0.13 eV on average (6% of the mean value), and by over 0.1 eV in 3 of 11. One ordered boundary or interface at 0 K isn't a real one, which is more disordered and has many routes.", "lab_check": "This sort missed its lab check, of activation energies in metals. Differences between guests in one metal were off by 0.41 eV, or 148% of their measured size. Differences between metals' self-diffusion were off by 0.50 eV, or 54% of their measured size. Most guests' measurements are of the triple product, which includes segregation, and were compared with the route's top over the guest in the perfect crystal. The median of three of our higher-energy boundaries stood for a polycrystal. Each was taken in its easiest direction, though a real polycrystal needs the harder ones too.", "clean_boundary": {"method": "r²SCAN", "crystal": "fcc", "sigma": 5, "disorientation_deg": 36.87, "energy_J_m2": 1.66, "excess_volume_A": 0.41, "work_of_separation_J_m2": 5.01, "roomiest_hole_radius_A": 2.13, "roomiest_hole_radius_in_the_bulk_A": 1.92, "repeat_in_coincidence_cells": 1, "found_by": "A search of 1,660 trials on interatomic potentials, ranked by the learned PET-MAD, varied the grains' slide, the boundary's number of atoms and its repeat, at the crystal's composition. r²SCAN relaxed the lowest candidates, and this is the lowest of those that ended soundly, or the simplest that ties with it."}, "doubts": ["Some of these results are doubtful; see the notes after them."], "in_the_perfect_crystal": [{"defect": "La on a site", "searched": {"PET-MAD": {"starts": 5, "forms": 1}, "r²SCAN": {"forms": 1}}, "forms": [{"form": "A", "La": {"neighbours_A": {"Ir": [2.82, 2.82, 2.82, 2.82, 2.82, 2.82, 2.82, 2.82, 2.82, 2.82, 2.82, 2.82]}, "next_atom_beyond_those_A": 3.83, "Voronoi_volume_A3": 15.8, "from_the_nearest_Ir_site_A": 0.0, "Bader_charge_e": 1.28}, "over_the_lowest_form_eV": {"r²SCAN": 0.0}}], "lowest_form_over_the_lowest_state_of_La_here_eV": {"r²SCAN": 0.0, "PBEsol": 0.0, "RPBE": 0.0}}, {"defect": "La in place of Ir, with one Ir vacancy", "searched": {"PET-MAD": {"starts": 20, "forms": 6, "paths": 22}, "r²SCAN": {"forms": 2, "paths": 1, "further_tops_looked_at": 1}}, "forms": [{"form": "A", "La": {"neighbours_A": {"Ir": [2.66, 2.66, 2.66, 2.66, 2.88, 2.88, 3.08, 3.08, 3.08, 3.08, 3.3, 3.41, 3.41]}, "next_atom_beyond_those_A": 3.88, "Voronoi_volume_A3": 18.4, "from_the_nearest_Ir_site_A": 0.62, "Bader_charge_e": 1.35}, "emptiest_Ir_site_before_it_was_emptied": {"neighbours_A": {"Ir": [2.72, 2.72, 2.72, 2.72, 2.72, 2.72, 2.72, 2.72, 2.72, 2.72, 2.72, 2.72]}, "next_atom_beyond_those_A": 3.84, "Voronoi_volume_A3": 14.2}, "nearest_atom_to_that_site_now_A": 2.1, "La_to_that_A": 2.1, "over_the_lowest_form_eV": {"r²SCAN": 0.0}}, {"form": "B", "La": {"neighbours_A": {"Ir": [2.81, 2.81, 2.81, 2.82, 2.82, 2.82, 2.82, 2.82, 2.83, 2.83, 2.84, 2.84]}, "next_atom_beyond_those_A": 3.81, "Voronoi_volume_A3": 15.9, "from_the_nearest_Ir_site_A": 0.04, "Bader_charge_e": 1.28}, "emptiest_Ir_site_before_it_was_emptied": {"neighbours_A": {"Ir": [2.72, 2.72, 2.72, 2.72, 2.72, 2.72, 2.72, 2.72, 2.72, 2.72, 2.72, 2.72]}, "next_atom_beyond_those_A": 3.84, "Voronoi_volume_A3": 14.2}, "nearest_atom_to_that_site_now_A": 2.59, "La_to_that_A": 4.67, "over_the_lowest_form_eV": {"r²SCAN": 1.24}}], "lowest_form_over_the_lowest_state_of_La_here_eV": {"r²SCAN": 0.38, "PBEsol": 0.68, "RPBE": 0.43}, "main_hops": [{"hop": 1, "between_forms": ["A", "B"], "atoms_that_move_A": [["Ir", 2.6], ["La", 2.07]], "La_at_the_top": {"neighbours_A": {"Ir": [2.69, 2.69, 2.71, 2.74, 2.85, 2.86, 2.97, 2.98, 2.99, 3.01, 3.08, 3.13]}, "next_atom_beyond_those_A": 3.55, "Voronoi_volume_A3": 17.0, "Bader_charge_e": 1.34}, "top_over_its_two_ends_eV": {"r²SCAN": [2.61, 1.36]}, "top_over_the_lowest_form_eV": {"r²SCAN": 2.61}}], "lowest_route_in_any_direction": {"hops_in_a_repeat": 7, "repeat_A": 2.72, "highest_hop": 1, "migration_barrier_eV": {"r²SCAN": 2.61, "PBEsol": 2.71, "RPBE": 2.41}}}, {"defect": "La as an interstitial, or on a site beside an interstitial Ir atom", "not_calculated": "The learned potential put this defect's forms, and any routes that it found, over 1 eV above another's."}], "at_the_boundary": [{"defect": "La on a site", "searched": {"PET-MAD": {"starts": 23, "forms": 7}, "r²SCAN": {"forms": 1}}, "forms": [{"form": "A", "La": {"height_A": 0.61, "neighbours_A": {"Ir": [2.83, 2.84, 2.87, 2.88, 3.02, 3.03, 3.03, 3.07, 3.07, 3.08, 3.21, 3.23, 3.23, 3.31]}, "next_atom_beyond_those_A": 3.72, "Voronoi_volume_A3": 19.2, "from_the_nearest_Ir_site_A": 0.5, "Bader_charge_e": 1.49}, "over_the_lowest_form_eV": {"r²SCAN": 0.0}}], "lowest_form_over_the_lowest_state_of_La_here_eV": {"r²SCAN": 0.0, "PBEsol": 0.0, "RPBE": 0.0}}, {"defect": "La in place of Ir, with one Ir vacancy", "searched": {"PET-MAD": {"starts": 169, "forms": 170, "paths": 644}, "r²SCAN": {"forms": 22, "paths": 20, "further_tops_looked_at": 15}}, "forms": [{"form": "A", "La": {"height_A": 0.74, "neighbours_A": {"Ir": [2.83, 2.97, 2.98, 3.09, 3.2, 3.2, 3.29, 3.29, 3.4, 3.4, 3.53, 3.59, 3.62, 3.62]}, "next_atom_beyond_those_A": 3.75, "Voronoi_volume_A3": 23.4, "from_the_nearest_Ir_site_A": 1.13, "Bader_charge_e": 1.62}, "emptiest_Ir_site_before_it_was_emptied": {"height_A": 0.59, "neighbours_A": {"Ir": [2.5, 2.63, 2.63, 2.64, 2.66, 2.77, 2.77, 2.78, 2.78]}, "next_atom_beyond_those_A": 3.26, "Voronoi_volume_A3": 15.4}, "nearest_atom_to_that_site_now_A": 1.37, "La_to_that_A": 1.37, "host_atoms_well_off_their_sites": 2, "over_the_lowest_form_eV": {"r²SCAN": 0.0}}, {"form": "B", "La": {"height_A": 0.6, "neighbours_A": {"Ir": [2.82, 2.86, 2.91, 3.04, 3.16, 3.19, 3.26, 3.43, 3.43, 3.45, 3.52, 3.54]}, "next_atom_beyond_those_A": 3.57, "Voronoi_volume_A3": 22.8, "from_the_nearest_Ir_site_A": 1.25, "Bader_charge_e": 1.59}, "emptiest_Ir_site_before_it_was_emptied": {"height_A": 1.81, "neighbours_A": {"Ir": [2.5, 2.64, 2.65, 2.65, 2.67, 2.68, 2.71, 2.71, 2.74, 2.74]}, "next_atom_beyond_those_A": 3.69, "Voronoi_volume_A3": 14.9}, "nearest_atom_to_that_site_now_A": 1.27, "La_to_that_A": 1.27, "host_atoms_well_off_their_sites": 1, "over_the_lowest_form_eV": {"r²SCAN": 0.01}}, {"form": "C", "La": {"height_A": 0.6, "neighbours_A": {"Ir": [2.82, 2.83, 2.88, 2.88, 3.03, 3.03, 3.03, 3.07, 3.08, 3.08, 3.21, 3.22, 3.22, 3.32]}, "next_atom_beyond_those_A": 3.85, "Voronoi_volume_A3": 19.3, "from_the_nearest_Ir_site_A": 0.51, "Bader_charge_e": 1.49}, "emptiest_Ir_site_before_it_was_emptied": {"height_A": 1.09, "neighbours_A": {"Ir": [2.72, 2.72, 2.72, 2.74, 2.74, 2.74, 2.77, 2.77, 2.78, 2.78]}, "next_atom_beyond_those_A": 3.46, "Voronoi_volume_A3": 16.6}, "nearest_atom_to_that_site_now_A": 2.64, "La_to_that_A": 3.6, "over_the_lowest_form_eV": {"r²SCAN": 1.34}}, {"form": "D", "La": {"height_A": 0.56, "neighbours_A": {"Ir": [2.84, 2.85, 2.85, 2.85, 2.96, 3.05, 3.09, 3.09, 3.09, 3.09, 3.19, 3.19, 3.28]}, "next_atom_beyond_those_A": 3.75, "Voronoi_volume_A3": 19.7, "from_the_nearest_Ir_site_A": 0.58, "Bader_charge_e": 1.48}, "emptiest_Ir_site_before_it_was_emptied": {"height_A": 1.09, "neighbours_A": {"Ir": [2.72, 2.72, 2.72, 2.74, 2.74, 2.74, 2.77, 2.77, 2.78, 2.78]}, "next_atom_beyond_those_A": 3.46, "Voronoi_volume_A3": 16.6}, "nearest_atom_to_that_site_now_A": 2.66, "La_to_that_A": 3.25, "over_the_lowest_form_eV": {"r²SCAN": 1.34}}, {"form": "E", "La": {"height_A": 2.25, "neighbours_A": {"Ir": [2.64, 2.75, 2.84, 2.98, 2.99, 3.14, 3.26, 3.37]}, "next_atom_beyond_those_A": 3.44, "Voronoi_volume_A3": 21.6, "from_the_nearest_Ir_site_A": 1.4, "Bader_charge_e": 1.52}, "emptiest_Ir_site_before_it_was_emptied": {"height_A": 1.81, "neighbours_A": {"Ir": [2.5, 2.64, 2.65, 2.65, 2.67, 2.68, 2.71, 2.71, 2.74, 2.74]}, "next_atom_beyond_those_A": 3.69, "Voronoi_volume_A3": 14.9}, "nearest_atom_to_that_site_now_A": 1.55, "La_to_that_A": 1.55, "host_atoms_well_off_their_sites": 2, "over_the_lowest_form_eV": {"r²SCAN": 1.58}}, {"form": "F", "La": {"height_A": 2.41, "neighbours_A": {"Ir": [2.83, 2.86, 3.04, 3.11, 3.12, 3.14, 3.3, 3.33, 3.46, 3.46, 3.55]}, "next_atom_beyond_those_A": 3.61, "Voronoi_volume_A3": 23.4, "from_the_nearest_Ir_site_A": 1.27, "Bader_charge_e": 1.61}, "emptiest_Ir_site_before_it_was_emptied": {"height_A": 2.32, "neighbours_A": {"Ir": [2.63, 2.63, 2.7, 2.7, 2.71, 2.71, 2.72, 2.72, 2.72, 2.75, 2.75]}, "next_atom_beyond_those_A": 3.46, "Voronoi_volume_A3": 14.8}, "nearest_atom_to_that_site_now_A": 1.95, "La_to_that_A": 1.95, "host_atoms_well_off_their_sites": 4, "over_the_lowest_form_eV": {"r²SCAN": 2.08}}], "main_hops": [{"hop": 1, "between_forms": ["C", "D"], "atoms_that_move_A": [["La", 3.16]], "La_at_the_top": {"height_A": 0.14, "neighbours_A": {"Ir": [2.54, 2.54, 2.73, 2.74, 2.84]}, "next_atom_beyond_those_A": 3.13, "Voronoi_volume_A3": 22.3, "Bader_charge_e": 1.38}, "top_over_its_two_ends_eV": {"r²SCAN": [1.85, 1.85]}, "top_over_the_lowest_form_eV": {"r²SCAN": 3.19}}, {"hop": 2, "between_forms": ["one that isn't listed", "one that isn't listed"], "atoms_that_move_A": [["Ir", 2.14], ["Ir", 2.07], ["Ir", 1.12]], "Ir_at_the_top": {"height_A": 2.9, "neighbours_A": {"Ir": [2.46, 2.49, 2.51, 2.68, 2.75, 3.09], "La": [2.87]}, "next_atom_beyond_those_A": 3.23, "Voronoi_volume_A3": 17.9, "Bader_charge_e": -0.16}, "top_over_the_lowest_form_eV": {"r²SCAN": 3.27}}, {"hop": 3, "between_forms": ["E", "F"], "atoms_that_move_A": [["Ir", 2.39], ["Ir", 2.32], ["Ir", 1.71], ["Ir", 1.13], ["Ir", 0.94]], "Ir_at_the_top": {"height_A": 1.99, "neighbours_A": {"Ir": [2.53, 2.6, 2.63, 2.78, 2.78, 2.82, 2.9, 3.07], "La": [2.73]}, "next_atom_beyond_those_A": 3.34, "Voronoi_volume_A3": 16.8, "Bader_charge_e": -0.2}, "top": "A saddle that converged only to 0.22 eV/Å.", "top_over_its_two_ends_eV": {"r²SCAN": [1.69, 1.19]}, "top_over_the_lowest_form_eV": {"r²SCAN": 3.28}}], "lowest_route_along_[001]": {"hops_in_a_repeat": 24, "repeat_A": {"[001]": 3.84, "[1-30]": 0.0}, "highest_hop": 3, "migration_barrier_eV": {"r²SCAN": 3.28, "PBEsol": 3.41, "RPBE": 3.05}}, "lowest_route_along_[1-30]": {"hops_in_a_repeat": 10, "repeat_A": {"[001]": 0.0, "[1-30]": 6.08}, "highest_hop": 1, "migration_barrier_eV": {"r²SCAN": 3.19, "PBEsol": 3.34, "RPBE": 3.0}}}, {"defect": "La as an interstitial, or on a site beside an interstitial Ir atom", "searched": {"PET-MAD": {"starts": 139, "forms": 100, "paths": 958}, "r²SCAN": {"forms": 11, "paths": 7, "further_tops_looked_at": 22}}, "forms": [{"form": "A", "La": {"height_A": 0.63, "neighbours_A": {"Ir": [2.84, 2.86, 2.88, 3.0, 3.02, 3.03, 3.04, 3.09, 3.12, 3.12, 3.19, 3.22, 3.26, 3.33]}, "next_atom_beyond_those_A": 3.71, "Voronoi_volume_A3": 19.6, "from_the_nearest_Ir_site_A": 0.51, "Bader_charge_e": 1.52}, "Ir_atom_farthest_off_a_site": {"height_A": 1.28, "neighbours_A": {"Ir": [2.5, 2.52, 2.53, 2.55, 2.64, 2.66, 2.67, 2.82, 2.99, 3.22]}, "next_atom_beyond_those_A": 3.59, "Voronoi_volume_A3": 15.2, "from_the_nearest_Ir_site_A": 1.47}, "La_to_that_A": 4.55, "host_atoms_well_off_their_sites": 4, "over_the_lowest_form_eV": {"r²SCAN": 0.0}}, {"form": "B", "La": {"height_A": 0.55, "neighbours_A": {"Ir": [2.67, 2.85, 2.85, 2.88, 2.88, 2.92, 3.02, 3.02, 3.03, 3.04, 3.26, 3.32]}, "next_atom_beyond_those_A": 3.65, "Voronoi_volume_A3": 18.6, "from_the_nearest_Ir_site_A": 0.14, "Bader_charge_e": 1.4}, "Ir_atom_farthest_off_a_site": {"height_A": 1.25, "neighbours_A": {"Ir": [2.51, 2.52, 2.56, 2.62, 2.69, 2.7, 2.78, 2.97, 3.19], "La": [3.03]}, "next_atom_beyond_those_A": 3.59, "Voronoi_volume_A3": 15.9, "from_the_nearest_Ir_site_A": 1.5}, "La_to_that_A": 3.03, "host_atoms_well_off_their_sites": 4, "over_the_lowest_form_eV": {"r²SCAN": 1.55}}, {"form": "C", "La": {"height_A": 0.5, "neighbours_A": {"Ir": [2.87, 2.87, 3.03, 3.06, 3.07, 3.08, 3.1, 3.16, 3.17, 3.38, 3.38, 3.42, 3.46, 3.49, 3.57, 3.59]}, "next_atom_beyond_those_A": 4.04, "Voronoi_volume_A3": 21.7, "from_the_nearest_Ir_site_A": 0.66, "Bader_charge_e": 1.59}, "Ir_atom_farthest_off_a_site": {"height_A": 0.46, "neighbours_A": {"Ir": [2.39, 2.41, 2.45, 2.6, 2.61, 2.8, 2.83, 2.91]}, "next_atom_beyond_those_A": 3.27, "Voronoi_volume_A3": 16.2, "from_the_nearest_Ir_site_A": 1.67}, "La_to_that_A": 3.57, "host_atoms_well_off_their_sites": 6, "over_the_lowest_form_eV": {"r²SCAN": 1.57}}, {"form": "D", "La": {"height_A": 0.57, "neighbours_A": {"Ir": [2.72, 2.85, 2.87, 2.91, 2.92, 2.94, 2.98, 3.19, 3.33, 3.37, 3.38, 3.41, 3.43]}, "next_atom_beyond_those_A": 3.56, "Voronoi_volume_A3": 20.8, "from_the_nearest_Ir_site_A": 1.12, "Bader_charge_e": 1.51}, "Ir_atom_farthest_off_a_site": {"height_A": 1.0, "neighbours_A": {"Ir": [2.49, 2.59, 2.6, 2.6, 2.61, 2.67, 2.67, 2.73, 2.73], "La": [2.85]}, "next_atom_beyond_those_A": 3.66, "Voronoi_volume_A3": 14.3, "from_the_nearest_Ir_site_A": 1.91}, "La_to_that_A": 2.85, "host_atoms_well_off_their_sites": 6, "over_the_lowest_form_eV": {"r²SCAN": 2.32}}, {"form": "E", "La": {"height_A": 0.15, "neighbours_A": {"Ir": [2.52, 2.8, 2.83, 2.91, 2.91, 2.95, 3.15, 3.15, 3.25, 3.26, 3.28]}, "next_atom_beyond_those_A": 3.33, "Voronoi_volume_A3": 19.3, "from_the_nearest_Ir_site_A": 0.67, "Bader_charge_e": 1.41}, "Ir_atom_farthest_off_a_site": {"height_A": 1.31, "neighbours_A": {"Ir": [2.47, 2.49, 2.54, 2.57, 2.64, 2.65, 2.7, 2.77, 3.07, 3.19]}, "next_atom_beyond_those_A": 3.62, "Voronoi_volume_A3": 15.2, "from_the_nearest_Ir_site_A": 1.44}, "La_to_that_A": 5.85, "host_atoms_well_off_their_sites": 7, "over_the_lowest_form_eV": {"r²SCAN": 2.71}}], "main_hops": [{"hop": 1, "between_forms": ["D", "B"], "atoms_that_move_A": [["La", 1.89], ["Ir", 1.81], ["Ir", 1.24], ["Ir", 0.99], ["Ir", 0.85]], "La_at_the_top": {"height_A": 0.57, "neighbours_A": {"Ir": [2.65, 2.75, 2.76, 2.86, 3.0, 3.03, 3.1, 3.17, 3.24, 3.28]}, "next_atom_beyond_those_A": 3.5, "Voronoi_volume_A3": 20.3, "Bader_charge_e": 1.45}, "top_over_its_two_ends_eV": {"r²SCAN": [0.85, 1.62]}, "top_over_the_lowest_form_eV": {"r²SCAN": 3.17}}, {"hop": 2, "between_forms": ["E", "C"], "atoms_that_move_A": [["Ir", 2.16], ["Ir", 1.92], ["La", 1.63], ["Ir", 1.33], ["Ir", 1.26], ["Ir", 1.06]], "La_at_the_top": {"height_A": 0.28, "neighbours_A": {"Ir": [2.66, 2.89, 2.9, 2.96, 3.06, 3.14, 3.19, 3.21, 3.23, 3.25]}, "next_atom_beyond_those_A": 3.49, "Voronoi_volume_A3": 21.6, "Bader_charge_e": 1.54}, "top_over_its_two_ends_eV": {"r²SCAN": [0.76, 1.9]}, "top_over_the_lowest_form_eV": {"r²SCAN": 3.47}}], "lowest_route_along_[001]": {"highest_hop": 1, "migration_barrier_eV": {"r²SCAN": 3.17, "PBEsol": 3.3, "RPBE": 2.93}}, "lowest_route_along_[1-30]": {"highest_hop": 2, "migration_barrier_eV": {"r²SCAN": 3.47, "PBEsol": 3.77, "RPBE": 3.22}}}], "result": {"in the perfect crystal": {"carried_in_r²SCAN_by": "La in place of Ir, with one Ir vacancy", "activation_energy_eV": {"r²SCAN": 2.99, "PBEsol": 3.39, "RPBE": 2.84}}, "along [001]": {"carried_in_r²SCAN_by": "La in place of Ir, with one Ir vacancy", "activation_energy_eV": {"r²SCAN": 3.57, "PBEsol": 3.93, "RPBE": 3.34}}, "along [1-30]": {"carried_in_r²SCAN_by": "La in place of Ir, with one Ir vacancy", "activation_energy_eV": {"r²SCAN": 3.48, "PBEsol": 3.87, "RPBE": 3.29}}, "segregation_energy_eV_negative_if_bound": {"r²SCAN": -3.97, "PBEsol": -3.86, "RPBE": -3.65}, "easiest_top_over_the_lowest_state_in_the_perfect_crystal_eV": {"r²SCAN": -0.49, "PBEsol": 0.01, "RPBE": -0.36}, "easiest_direction_less_the_perfect_crystal_eV": {"r²SCAN": 0.49, "PBEsol": 0.48, "RPBE": 0.44}, "agreement": "The methods agree on the sign. In r²SCAN, PBEsol and RPBE the activation energy is higher along the boundary. They span 0.05 eV, or 10% of the largest.", "with_the_segregation_energy_counted": {"about": "That difference plus the segregation energy is the change in the activation energy of the flux of La, while it's dilute and in equilibrium with the perfect crystal. A strongly bound one soon fills its sites, and then gains less.", "easiest_direction_less_the_perfect_crystal_eV": {"r²SCAN": -3.48, "PBEsol": -3.38, "RPBE": -3.21}, "agreement": "The methods agree on the sign. In r²SCAN, PBEsol and RPBE that flux has a lower activation energy along the boundary. They span 0.27 eV, or 8% of the largest."}, "log10_rates": {"about": "The common logarithm of (kT/h) exp(−E/kT), per second, with that activation energy as E. The prefactor is assumed, and entropies and correlation are left out, so it may be off by a few powers of ten.", "at_100_C": {"easiest direction": {"r²SCAN": -34.1, "PBEsol": -39.4, "RPBE": -31.5, "spread": 7.9}, "perfect crystal": {"r²SCAN": -27.5, "PBEsol": -32.9, "RPBE": -25.5, "spread": 7.4}}, "at_400_C": {"easiest direction": {"r²SCAN": -12.9, "PBEsol": -15.8, "RPBE": -11.5, "spread": 4.3}, "perfect crystal": {"r²SCAN": -9.2, "PBEsol": -12.2, "RPBE": -8.1, "spread": 4.1}}}}, "structures": {"of": "La in place of Ir, with one Ir vacancy, at the boundary, relaxed in r²SCAN", "cell_A": [[7.69, 6.0794, 0.0], [-7.69, 6.0794, 0.0], [0.0, 0.0, 27.5599]], "boundary_at_z_A": 13.78, "symbols": "Ir Ir Ir Ir Ir Ir Ir Ir Ir Ir Ir Ir Ir Ir Ir Ir Ir Ir Ir Ir Ir Ir Ir Ir Ir Ir Ir Ir Ir Ir Ir Ir Ir Ir Ir Ir Ir Ir Ir Ir Ir Ir Ir Ir Ir Ir Ir Ir Ir Ir Ir Ir Ir Ir Ir Ir Ir Ir Ir Ir Ir Ir Ir Ir Ir Ir Ir Ir Ir Ir Ir Ir Ir Ir Ir Ir Ir Ir Ir Ir Ir Ir Ir Ir Ir Ir Ir Ir Ir Ir Ir Ir Ir Ir Ir Ir Ir Ir Ir Ir Ir Ir Ir Ir Ir Ir Ir Ir Ir Ir Ir Ir Ir Ir Ir Ir Ir Ir Ir Ir Ir Ir Ir Ir Ir Ir Ir Ir Ir Ir Ir Ir Ir Ir Ir Ir Ir Ir Ir Ir Ir Ir Ir Ir Ir Ir Ir Ir Ir Ir Ir Ir Ir Ir Ir Ir Ir Ir Ir Ir Ir Ir Ir Ir Ir Ir Ir Ir Ir Ir Ir Ir Ir Ir La", "lowest_form_A": [[-0.96, 8.61, 0.59], [-2.88, 6.67, 1.09], [-0.96, 10.94, 1.81], [-0.96, 7.9, 25.75], [-2.88, 9.71, 26.47], [-0.96, 11.64, 26.97], [2.88, 2.53, 0.59], [0.96, 0.59, 1.09], [2.88, 4.87, 1.81], [2.88, 1.83, 25.75], [0.96, 3.63, 26.47], [2.88, 5.57, 26.97], [2.88, 8.61, 0.59], [0.96, 6.67, 1.09], [2.88, 10.94, 1.81], [2.88, 7.9, 25.75], [0.96, 9.71, 26.47], [2.88, 11.64, 26.97], [6.73, 8.61, 0.59], [4.81, 6.67, 1.09], [6.73, 10.94, 1.81], [6.73, 7.9, 25.75], [4.81, 9.71, 26.47], [6.73, 11.64, 26.97], [-2.88, 9.09, 2.31], [-0.96, 7.29, 2.91], [-2.88, 11.51, 3.54], [-0.96, 9.69, 4.18], [-2.88, 7.88, 4.75], [-0.96, 12.12, 5.36], [-2.89, 10.29, 5.97], [-0.96, 8.45, 6.59], [-2.89, 6.65, 7.17], [-0.97, 10.88, 7.79], [-2.89, 9.06, 8.43], [-0.97, 7.24, 9.04], [-2.89, 11.46, 9.6], [-0.99, 9.66, 10.23], [-2.89, 7.8, 10.81], [-0.94, 6.01, 11.44], [-0.86, 7.89, 13.72], [-2.89, 6.36, 13.16], [-2.89, 7.42, 15.49], [-0.99, 11.7, 14.93], [-1.0, 9.24, 16.04], [-2.89, 10.99, 16.71], [-0.97, 6.78, 17.31], [-2.88, 8.59, 17.92], [-0.96, 10.39, 18.54], [-2.89, 6.15, 19.13], [-0.97, 7.95, 19.74], [-2.88, 9.78, 20.37], [-0.96, 11.58, 20.97], [-2.88, 7.33, 21.58], [-0.96, 9.15, 22.2], [-2.88, 10.97, 22.8], [-0.96, 6.7, 23.37], [-2.88, 8.51, 24.02], [-0.96, 10.35, 24.65], [-2.88, 12.14, 25.24], [0.96, 3.01, 2.32], [2.88, 1.21, 2.91], [0.96, 5.43, 3.54], [2.88, 3.61, 4.18], [0.96, 1.8, 4.75], [2.88, 6.04, 5.36], [0.96, 4.22, 5.97], [2.88, 2.37, 6.59], [0.97, 0.57, 7.18], [2.89, 4.8, 7.79], [0.96, 2.98, 8.4], [2.89, 1.16, 9.04], [0.98, 5.41, 9.58], [2.91, 3.58, 10.23], [0.99, 1.73, 10.88], [2.85, -0.07, 11.44], [1.03, 4.12, 11.92], [2.77, 1.8, 13.72], [0.8, 0.3, 13.18], [0.94, 3.68, 14.37], [2.91, 5.62, 14.93], [0.95, 1.31, 15.54], [2.91, 3.16, 16.04], [0.97, 4.94, 16.71], [2.89, 0.7, 17.31], [0.96, 2.5, 17.96], [2.88, 4.31, 18.54], [0.96, 0.05, 19.15], [2.89, 1.87, 19.74], [0.96, 3.71, 20.39], [2.88, 5.5, 20.96], [0.97, 1.25, 21.58], [2.88, 3.07, 22.2], [0.96, 4.89, 22.8], [2.88, 0.62, 23.37], [0.96, 2.43, 24.02], [2.88, 4.28, 24.65], [0.96, 6.07, 25.24], [0.96, 9.09, 2.31], [2.88, 7.29, 2.92], [0.96, 11.51, 3.54], [2.88, 9.69, 4.18], [0.96, 7.87, 4.75], [2.89, 12.12, 5.35], [0.96, 10.3, 5.97], [2.87, 8.46, 6.6], [0.95, 6.65, 7.18], [2.88, 10.89, 7.79], [0.96, 9.06, 8.4], [2.87, 7.23, 9.02], [0.94, 11.49, 9.58], [2.86, 9.67, 10.22], [0.93, 7.81, 10.88], [2.92, 6.02, 11.41], [0.89, 10.2, 11.92], [2.83, 8.48, 12.66], [1.11, 6.38, 13.18], [0.97, 9.76, 14.37], [2.89, 11.6, 14.9], [0.96, 7.39, 15.54], [2.88, 9.2, 16.11], [0.95, 11.02, 16.71], [2.88, 6.75, 17.34], [0.96, 8.58, 17.96], [2.88, 10.4, 18.54], [0.96, 6.13, 19.15], [2.87, 7.96, 19.75], [0.96, 9.78, 20.38], [2.89, 11.58, 20.95], [0.96, 7.34, 21.58], [2.88, 9.15, 22.2], [0.96, 10.97, 22.8], [2.88, 6.7, 23.37], [0.96, 8.51, 24.02], [2.88, 10.35, 24.65], [0.96, 12.15, 25.24], [4.81, 9.08, 2.32], [6.73, 7.29, 2.92], [4.8, 11.51, 3.54], [6.72, 9.69, 4.18], [4.8, 7.87, 4.77], [6.72, 12.12, 5.35], [4.8, 10.3, 5.97], [6.74, 8.46, 6.6], [4.8, 6.65, 7.2], [6.73, 10.89, 7.79], [4.8, 9.08, 8.4], [6.74, 7.23, 9.02], [4.8, 11.48, 9.59], [6.75, 9.67, 10.22], [4.8, 7.79, 10.83], [6.68, 6.02, 11.41], [4.8, 10.2, 11.91], [6.77, 8.48, 12.66], [4.8, 6.7, 13.19], [4.8, 9.68, 14.36], [6.72, 11.6, 14.89], [4.8, 7.35, 15.62], [6.73, 9.2, 16.11], [4.8, 10.99, 16.71], [6.73, 6.75, 17.34], [4.8, 8.6, 17.96], [6.73, 10.4, 18.54], [4.8, 6.13, 19.16], [6.74, 7.96, 19.75], [4.8, 9.78, 20.39], [6.72, 11.58, 20.95], [4.81, 7.34, 21.57], [6.73, 9.15, 22.2], [4.81, 10.97, 22.8], [6.73, 6.7, 23.37], [4.8, 8.51, 24.02], [6.73, 10.35, 24.65], [4.81, 12.15, 25.24], [-2.89, 9.95, 13.04]], "top_of_the_easiest_route_A": [[-0.96, 8.61, 0.59], [-2.88, 6.67, 1.09], [-0.96, 10.94, 1.81], [-0.96, 7.9, 25.75], [-2.88, 9.71, 26.47], [-0.96, 11.64, 26.97], [2.88, 2.53, 0.59], [0.96, 0.59, 1.09], [2.88, 4.87, 1.81], [2.88, 1.83, 25.75], [0.96, 3.63, 26.47], [2.88, 5.57, 26.97], [2.88, 8.61, 0.59], [0.96, 6.67, 1.09], [2.88, 10.94, 1.81], [2.88, 7.9, 25.75], [0.96, 9.71, 26.47], [2.88, 11.64, 26.97], [6.73, 8.61, 0.59], [4.81, 6.67, 1.09], [6.73, 10.94, 1.81], [6.73, 7.9, 25.75], [4.81, 9.71, 26.47], [6.73, 11.64, 26.97], [-2.88, 9.11, 2.31], [-0.96, 7.31, 2.91], [-2.89, 11.55, 3.53], [-0.96, 9.74, 4.18], [-2.88, 7.93, 4.74], [-0.96, 12.18, 5.36], [-2.88, 10.37, 5.96], [-0.96, 8.53, 6.6], [-2.88, 6.74, 7.16], [-0.96, 10.99, 7.77], [-2.88, 9.18, 8.42], [-0.96, 7.35, 9.04], [-2.88, 11.62, 9.57], [-0.96, 9.81, 10.27], [-2.84, 7.98, 10.87], [-0.97, 6.15, 11.45], [-3.06, 10.43, 11.93], [-2.9, 6.66, 13.19], [-3.32, 9.38, 14.36], [-2.87, 7.2, 15.64], [-0.96, 9.0, 16.3], [-2.89, 10.84, 16.69], [-0.96, 6.59, 17.36], [-2.9, 8.46, 17.99], [-0.96, 10.3, 18.56], [-2.89, 6.02, 19.17], [-0.96, 7.84, 19.78], [-2.89, 9.69, 20.41], [-0.96, 11.49, 20.98], [-2.88, 7.26, 21.6], [-0.96, 9.08, 22.21], [-2.88, 10.92, 22.82], [-0.96, 6.65, 23.38], [-2.88, 8.47, 24.03], [-0.96, 10.33, 24.66], [-2.88, 12.13, 25.25], [0.96, 3.03, 2.31], [2.89, 1.24, 2.9], [0.96, 5.47, 3.53], [2.88, 3.66, 4.17], [0.96, 1.85, 4.74], [2.88, 6.11, 5.34], [0.96, 4.29, 5.96], [2.89, 2.46, 6.58], [0.98, 0.67, 7.16], [2.88, 4.91, 7.77], [0.95, 3.09, 8.37], [2.9, 1.27, 8.99], [0.95, 5.54, 9.57], [2.83, 3.72, 10.16], [0.93, 1.86, 10.8], [2.93, 0.09, 11.41], [0.94, 4.31, 11.96], [2.85, 2.48, 12.53], [1.05, 0.64, 13.18], [0.95, 3.49, 14.36], [2.88, 5.45, 14.9], [0.96, 1.11, 15.6], [2.78, 2.97, 16.24], [0.94, 4.78, 16.72], [2.87, 0.54, 17.35], [0.93, 2.35, 18.01], [2.87, 4.2, 18.58], [0.95, -0.06, 19.17], [2.88, 1.76, 19.78], [0.97, 3.61, 20.4], [2.88, 5.42, 20.99], [0.96, 1.18, 21.61], [2.89, 3.0, 22.22], [0.96, 4.83, 22.81], [2.88, 0.57, 23.39], [0.96, 2.39, 24.03], [2.88, 4.25, 24.66], [0.96, 6.04, 25.25], [0.96, 9.11, 2.31], [2.88, 7.32, 2.9], [0.96, 11.55, 3.53], [2.88, 9.74, 4.17], [0.96, 7.93, 4.74], [2.89, 12.18, 5.34], [0.96, 10.37, 5.96], [2.87, 8.54, 6.58], [0.96, 6.74, 7.16], [2.88, 10.99, 7.77], [0.95, 9.18, 8.42], [2.86, 7.35, 8.99], [0.95, 11.62, 9.57], [2.93, 9.8, 10.16], [0.91, 7.97, 10.87], [2.83, 6.17, 11.41], [1.13, 10.43, 11.94], [2.91, 8.55, 12.53], [0.98, 6.65, 13.2], [1.39, 9.39, 14.36], [2.88, 11.53, 14.9], [0.94, 7.2, 15.64], [2.98, 9.05, 16.24], [0.96, 10.84, 16.69], [2.9, 6.62, 17.35], [0.97, 8.46, 17.99], [2.89, 10.27, 18.58], [0.96, 6.02, 19.17], [2.88, 7.84, 19.78], [0.96, 9.69, 20.41], [2.88, 11.49, 20.99], [0.96, 7.26, 21.6], [2.88, 9.08, 22.22], [0.96, 10.92, 22.82], [2.88, 6.65, 23.39], [0.96, 8.47, 24.03], [2.88, 10.33, 24.66], [0.96, 12.13, 25.25], [4.81, 9.11, 2.31], [6.73, 7.31, 2.91], [4.81, 11.55, 3.53], [6.73, 9.74, 4.18], [4.8, 7.93, 4.74], [6.73, 12.18, 5.35], [4.8, 10.37, 5.96], [6.73, 8.54, 6.57], [4.78, 6.75, 7.16], [6.73, 10.99, 7.78], [4.81, 9.17, 8.37], [6.73, 7.34, 8.96], [4.82, 11.62, 9.57], [6.72, 9.8, 10.21], [4.83, 7.94, 10.8], [6.72, 6.19, 11.48], [4.82, 10.39, 11.96], [6.72, 8.57, 12.67], [4.72, 6.71, 13.18], [4.81, 9.56, 14.36], [6.72, 11.52, 14.85], [4.8, 7.19, 15.6], [6.73, 9.04, 16.1], [4.82, 10.86, 16.72], [6.73, 6.62, 17.3], [4.84, 8.43, 18.01], [6.73, 10.26, 18.56], [4.81, 6.02, 19.17], [6.73, 7.83, 19.8], [4.8, 9.69, 20.4], [6.73, 11.49, 20.97], [4.8, 7.25, 21.61], [6.73, 9.07, 22.2], [4.81, 10.91, 22.81], [6.73, 6.66, 23.39], [4.8, 8.47, 24.03], [6.73, 10.32, 24.65], [4.81, 12.12, 25.25], [-0.96, 10.01, 13.64]]}, "notes_on_the_results": {"doubts": ["For La in place of Ir, with one Ir vacancy, at the boundary: in this narrow cell it can travel through its periodic image, by a closed row of displaced atoms or by leaving a part of itself behind, which is no lone defect's route. Such forms, and the hops whose proposed paths do so, were set aside. ", "For La in place of Ir, with one Ir vacancy, at the boundary: its highest hop along [001] moves 5 atoms at once, by 8.5 Å in all, in a cell only 9.8 Å wide, so its barrier may depend on that width.", "For La as an interstitial, or on a site beside an interstitial Ir atom, at the boundary: its highest hop along [1-30] moves 6 atoms at once, by 9.4 Å in all, in a cell only 9.8 Å wide, so its barrier may depend on that width."]}, "run_times": ["search for forms and paths on the learned potential PET-MAD, 30 runs (107 to 177 atoms): 2 to 4,619 s each on 8 vCPUs (AMD EPYC, AMD EPYC 9755, Intel Xeon).", "search for forms and paths on the learned potential PET-MAD, 3 runs (175 to 177 atoms): 4,667 to 12,023 s each on 16 vCPUs (AMD EPYC, AMD EPYC 9755).", "force constants on the learned potential PET-MAD, from which DFT's optimiser starts, 25 runs (175 to 177 atoms): 50 to 348 s each on 8 vCPUs (AMD EPYC, AMD EPYC 9755, Intel Xeon).", "r²SCAN relaxations of forms, paths and saddles in the DFT code, 34 runs (175 to 177 atoms): 16 to 620 s each on one H100.", "r²SCAN single point, with a search for lower electronic states, in the DFT code, 21 runs (107 to 177 atoms): 41 to 82 s each on one H100.", "PBEsol stresses of the perfect crystal, for its lattice, in the DFT code (1 atoms): 5 s on 16 vCPUs (AMD EPYC).", "PBEsol single point, with a search for lower electronic states, in the DFT code, 9 runs (175 to 177 atoms): 27 to 32 s each on one H100.", "RPBE stresses of the perfect crystal, for its lattice, in the DFT code (1 atoms): 5 s on 16 vCPUs (AMD EPYC).", "RPBE single point, with a search for lower electronic states, in the DFT code, 9 runs (175 to 177 atoms): 28 to 38 s each on one H100.", "r²SCAN single point, with a search for lower electronic states, in the DFT code, 2 runs (108 to 176 atoms): 49 to 62 s each on one H200.", "PBEsol single point, with a search for lower electronic states, in the DFT code (176 atoms): 26 s on one H200.", "RPBE single point, with a search for lower electronic states, in the DFT code (176 atoms): 26 s on one H200.", "r²SCAN relaxations of forms, paths and saddles in the DFT code, 4 runs (107 to 108 atoms): 448 to 2,691 s each on 8 vCPUs (AMD EPYC 9755).", "PBEsol single point, with a search for lower electronic states, in the DFT code, 4 runs (107 to 108 atoms): 218 to 263 s each on 8 vCPUs (AMD EPYC, AMD EPYC 9755).", "RPBE single point, with a search for lower electronic states, in the DFT code, 4 runs (107 to 108 atoms): 258 to 310 s each on 8 vCPUs (AMD EPYC, AMD EPYC 9755)."]}